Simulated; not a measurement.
{"title": "On fluorinated rutile SnO₂(110), with 9.3 F per nm², one Sn atom takes 1 OiPr in exchange for the surface's halide", "sort": "ligand exchange", "process": "A model of a step in thermal atomic layer etching. Materials and reagents are varied systematically, so this pair needn't be a known or workable etch.", "surface": "fluorinated rutile SnO₂(110), with 9.3 F per nm². The reacting atom is one of the top Sn atoms, chosen for its bonds to F. It starts with 5 O and 1 F as neighbours, of which 1 F is terminal.", "notation": "Each energy is that of its equation's right side less the left, so it's negative where energy is released. What isn't in square brackets is a gas. OiPr is isopropoxide.", "series": [{"series": "On fluorides and fluorinated surfaces, a metal atom takes 1 OiPr in exchange for the surface's halide", "what_changes": "the surface", "here": "fluorinated rutile SnO₂(110), with 9.3 F per nm²"}, {"series": "On fluorinated rutile SnO₂(110), with 9.3 F per nm², one Sn atom takes 1 of an anionic ligand in exchange for the surface's halide", "what_changes": "the ligand", "here": "OiPr"}, {"series": "On fluorinated rutile SnO₂(110), with 9.3 F per nm², one Sn atom takes one OiPr after another", "what_changes": "their number", "here": 1}], "method": {"slab": "The slab was cut from the bulk crystal, with 4 trilayers, of which the lowest 2 are held. Some of the top layer's O were each exchanged for two F, at places that were sought with the learned potential PET-MAD and ranked in r²SCAN+rVV10. Its back has the same ending, which is held too. For this record DFT relaxed all but the 78 held atoms of the slab's 156 (Sn₄₈O₈₄F₂₄), in a periodic cell of 11.71 by 11.71 Å at 70° (1.29 nm²) that is 35 Å high.", "dft": "Plane-wave PAW DFT in our DFT code, with a cutoff of 570 eV (around which the plane waves fade out), the Γ point alone, Gaussian smearing of 0.02 eV and a dipole correction. Each gas is one molecule in a box, at the same cutoff. Structures were converged on r²SCAN+rVV10's own forces, to 0.03 eV/Å unless a doubt says otherwise, by our optimiser, in which a learned potential only chooses the next point. Each energy is then a single point with a search for lower electronic states, magnetic ones included. The values in HSE06-D3(BJ), rev-vdW-DF2, RPBE and ωB97M-V are such single points on r²SCAN+rVV10's structures, and not those methods' own minima or saddles. RPBE has no dispersion term, so can put a state that dispersion binds, as it does a large adsorbed molecule, far too high.", "search": "Each changed surface was searched with the potential PET-MAD-S 1.6, learned from r²SCAN without spin, with D3(BJ) added, in 144 to 768 relaxations from random starts, short hot dynamics, ligands placed anew and hops of anions. Only forms in which every ligand is whole and bonded to the reacting atom, and no other metal atom has moved by over 1.6 Å, were counted. Those counts include a deeper search, from new starts and with more moves of anions, for the surface without its Sn atom and 4 F. The vacancy was also searched without the limit on moves, which gained 0.1 eV at most. Molecules' shapes and spins were searched with the learned potential OrbMol-v2. DFT relaxed the lowest one or few of each, and its own lowest is given. A lower form may exist."}, "known_errors": ["This sort missed our check against the temperatures at which chlorosilanes and TiCl₄ begin to etch fluoride powders, which tests only an order. Over 17 cases, the energy of an atom's whole removal from one flat face in r²SCAN+rVV10 put 28 of 38 like pairs (74%) in the measured order, where the mark was 75% and chance gives 50%. Those cases rest on seven slabs, and no other ligand or sort of surface was tested.", "A search with twice the effort and another seed led DFT to a form of one of the changed surfaces over 0.1 eV lower in 11 of 46 repeated cases (by up to 1.33 eV). Those repeats were made without any deeper search. On halides, slabs with 1.5 to 2.1 times the atoms changed 12 cases' energies by 0.076 eV on average (2.1% of their mean size), and by at most 0.22. VASP, on the same structures and where it found the same total moments, changed 26 cases' energies by 0.035 eV on average (1.3% of their mean size), and by at most 0.18. A finer k-mesh changed 24 cases' energies by 0.007 eV on average (0.2% of their mean size), and by at most 0.08.", "With two or more ligands on the atom, one search alone can miss a far lower form. ", "Molecules and crystals passed our check of the changes between like cases, against measured or tabulated enthalpies, which include the vibrations that these energies lack. r²SCAN+rVV10's mean errors, with their shares of the enthalpies' mean size, were 0.17 eV (5%) for 19 sublimations of halides, 0.10 eV (9%) for 13 gaseous dimers and adducts, 0.31 eV (33%) for 9 gas reactions that each exchange two to four F for Cl (half of it from InF₃ alone) and 0.33 eV (35%) for 4 reactions that form gaseous acetylacetonates. In the first two groups its values mostly lie above the enthalpies. On r²SCAN+rVV10's structures the four shares were 4, 8, 50 and 52% in HSE06-D3(BJ); 11, 10, 39 and 46% in rev-vdW-DF2; 43, 42, 41 and 53% in RPBE; 4, 5, 35 and 24% in ωB97M-V.", "Energies are electronic ones, extrapolated to no smearing, with no zero-point, thermal or entropy terms and no spin–orbit coupling. They hold for this slab and coverage, and the slab's size wasn't varied for this case.", "These are differences between minima. No barrier was calculated, nor any decomposition of the ligands, and each gas is the one written molecule, though some would condense or form larger ones."], "doubts": ["Binding on this face changes with the number of layers. On the bare slab, split water is bound about 0.1 eV (6%) more weakly than with five or six."], "values": [{"quantity": "energy to take up the last ligand from its acid", "definition": "[the starting surface] + iPrOH → [the surface with 1 OiPr on its Sn atom and 1 F fewer] + HF", "eV": {"r²SCAN+rVV10": 0.11, "HSE06-D3(BJ)": 0.06, "rev-vdW-DF2": 0.07, "RPBE": 0.61}, "agreement": "The 3 methods with dispersion agree on the sign, and span 0.05 eV, or 45% of r²SCAN+rVV10's value. RPBE, without dispersion, has the same sign as r²SCAN+rVV10."}, {"quantity": "energy for the atom to leave with its ligands", "definition": "[the surface with 1 OiPr on its Sn atom and 1 F fewer] → [the surface without its Sn atom and 4 F] + SnF₃(OiPr)", "eV": {"r²SCAN+rVV10": 5.95, "HSE06-D3(BJ)": 5.77, "rev-vdW-DF2": 4.71, "RPBE": 2.3}, "agreement": "The 3 methods with dispersion agree on the sign, and span 1.24 eV, or 21% of r²SCAN+rVV10's value. RPBE, without dispersion, has the same sign as r²SCAN+rVV10."}, {"quantity": "energy for the atom to leave as its plain halide", "definition": "[the starting surface] → [the surface without its Sn atom and 4 F] + SnF₄", "eV": {"r²SCAN+rVV10": 5.96, "HSE06-D3(BJ)": 5.73, "rev-vdW-DF2": 4.69, "RPBE": 2.67, "ωB97M-V": 5.98}, "agreement": "The 4 methods with dispersion agree on the sign, and span 1.29 eV, or 22% of r²SCAN+rVV10's value. RPBE, without dispersion, has the same sign as r²SCAN+rVV10."}, {"quantity": "energy of the whole removal from this site", "definition": "[the starting surface] + iPrOH → [the surface without its Sn atom and 4 F] + SnF₃(OiPr) + HF", "eV": {"r²SCAN+rVV10": 6.06, "HSE06-D3(BJ)": 5.83, "rev-vdW-DF2": 4.78, "RPBE": 2.91, "ωB97M-V": 6.1}, "agreement": "The 4 methods with dispersion agree on the sign, and span 1.32 eV, or 22% of r²SCAN+rVV10's value. RPBE, without dispersion, has the same sign as r²SCAN+rVV10."}], "notes": ["In the search for the surface with 1 OiPr on its Sn atom and 1 F fewer, the learned potential met a form 0.56 eV below its own lowest, in which a ligand was no longer bonded to the reacting atom, and which DFT didn't calculate. That form was passed over, so the state may be metastable."], "states": {"about": "All of these are r²SCAN+rVV10's, unless a key names another method. An atom's number is its place in the cell, and a bonded neighbour is any atom within about 1.3 times the sum of the covalent radii. A slab's gap and edges are those of the whole thin slab at its k-points, surface states and underside included, so they aren't the material's own. Where a molecule has no bound empty level, its LUMO is a state of its box. The dipole is the whole cell's, and is positive where its positive end is on top. Numbers differ from state to state. Positions are those of the reacting atom, its ligands and their bonded neighbours, or of the atoms around a vacancy, with the vacuum along +z.", "each": [{"state": "the starting surface", "formula": "Sn₄₈O₈₄F₂₄", "bonded_neighbours_Å": {"Sn139": "F151 1.90, O109 2.09, O123 2.09, O131 2.09, O127 2.09, O121 2.09"}, "bonds_that_tie_it_to_the_surface_Å": {"Sn139": [2.09, 2.09, 2.09, 2.09, 2.09]}, "bader_charges_e": {"Sn139": 2.65}, "gap_eV": {"r²SCAN+rVV10": 2.17, "HSE06-D3(BJ)": 3.29}, "band_edges_from_the_vacuum_eV": {"r²SCAN+rVV10": {"highest_filled": -9.93, "lowest_empty": -7.76}, "HSE06-D3(BJ)": {"highest_filled": -10.93, "lowest_empty": -7.64}}, "dipole_e_Å": -0.01, "positions_Å": "O109 7.16 0.92 16.07; O121 9.24 0.74 18.04; O123 6.62 -1.09 18.04; O127 5.08 1.10 18.04; O131 7.70 2.94 18.04; Sn139 7.16 0.92 18.15; F151 7.16 0.92 20.05"}, {"state": "the surface with 1 OiPr on its Sn atom and 1 F fewer", "formula": "Sn₄₈C₃H₇O₈₅F₂₃", "bonded_neighbours_Å": {"Sn139": "O156 1.94, O127 2.10, O121 2.11, O131 2.11, O123 2.11, O109 2.12"}, "bonds_that_tie_it_to_the_surface_Å": {"Sn139": [2.1, 2.11, 2.11, 2.11, 2.12]}, "ligands'_bonds_to_metal_atoms_Å": ["OiPr: O156–Sn139 1.94"], "rise_from_its_starting_place_Å": 0.06, "bader_charges_e": {"Sn139": 2.57, "O156": -1.14, "sum over the ligands": -0.52}, "gap_eV": {"r²SCAN+rVV10": 0.27, "HSE06-D3(BJ)": 1.15}, "band_edges_from_the_vacuum_eV": {"r²SCAN+rVV10": {"highest_filled": -7.42, "lowest_empty": -7.15}, "HSE06-D3(BJ)": {"highest_filled": -8.23, "lowest_empty": -7.08}}, "dipole_e_Å": 0.43, "positions_Å": "O109 7.17 0.91 16.09; O121 9.25 0.74 18.08; O123 6.61 -1.10 18.07; O127 5.07 1.11 18.01; O131 7.71 2.96 18.00; Sn139 7.15 0.93 18.21; O156 6.96 1.12 20.13; C157 7.80 0.55 21.16; C158 7.24 -0.78 21.62; C159 7.85 1.57 22.28; H160 8.82 0.42 20.76; H161 6.27 -0.64 22.09; H162 7.92 -1.24 22.34; H163 7.10 -1.47 20.79; H164 6.84 1.73 22.67; H165 8.26 2.51 21.92; H166 8.48 1.20 23.09"}, {"state": "iPrOH", "formula": "C₃H₈O", "bonded_neighbours_Å": {"H1": "O2 0.96"}, "bader_charges_e": {"H1": 0.55, "O2": -1.11}}, {"state": "HF", "formula": "HF", "bonded_neighbours_Å": {"H1": "F2 0.92"}, "bader_charges_e": {"H1": 0.72, "F2": -0.72}}, {"state": "the surface without its Sn atom and 4 F", "formula": "Sn₄₇O₈₄F₂₀", "other_starts_relaxed_by_dft_lie_higher_by_eV": [0.21, 0.46], "bonded_neighbours_Å": {"O109": "Sn85 1.97, Sn90 1.98", "O121": "Sn135 1.94, Sn143 1.95", "O131": "Sn136 1.94, Sn143 1.95", "O123": "Sn139 1.95, Sn133 1.95", "O127": "Sn139 1.95, Sn134 1.95", "Sn139": "O123 1.95, O127 1.95, O110 2.01, O126 2.16, O129 2.16", "Sn143": "O131 1.95, O121 1.95, O111 2.01, O122 2.11, O132 2.11", "Sn133": "O123 1.95, O128 2.04, O117 2.05, O115 2.06, F144 2.09, F149 2.15"}, "gap_eV": {"r²SCAN+rVV10": 1.68, "HSE06-D3(BJ)": 2.74}, "dipole_e_Å": 1.01, "positions_Å": "O109 7.17 0.92 16.01; O121 9.44 0.78 18.42; O123 6.51 -1.29 18.44; O127 4.86 1.07 18.44; O131 7.81 3.11 18.42; Sn133 7.75 -2.73 18.02; Sn139 4.66 -0.83 18.03; Sn143 9.67 2.67 18.02"}, {"state": "SnF₃(OiPr)", "formula": "SnC₃H₇OF₃", "bonded_neighbours_Å": {"Sn1": "F4 1.89, F2 1.90, F3 1.90, O5 1.93"}, "bader_charges_e": {"Sn1": 2.62, "F2": -0.7, "F3": -0.7, "F4": -0.7, "O5": -1.12}, "homo_lumo_gap_eV": {"r²SCAN+rVV10": 4.24, "HSE06-D3(BJ)": 5.44}, "positions_Å": "Sn1 10.53 8.74 8.30; F2 10.10 9.96 9.70; F3 11.59 7.38 9.10; F4 11.64 9.71 7.12; O5 9.02 8.06 7.33; C6 8.25 6.97 7.90; C7 6.95 6.93 7.12; C8 8.04 7.17 9.38; H9 8.81 6.04 7.73; H10 6.39 7.85 7.29; H11 7.15 6.84 6.05; H12 6.35 6.08 7.44; H13 8.99 7.15 9.93; H14 7.43 6.37 9.80; H15 7.54 8.12 9.57"}, {"state": "SnF₄", "formula": "SnF₄", "bonded_neighbours_Å": {"Sn1": "F5 1.88, F4 1.88, F2 1.88, F3 1.88"}, "bader_charges_e": {"Sn1": 2.72, "F5": -0.68}}]}, "run_times": ["r²SCAN+rVV10 relaxation in our DFT code, with the learned potential PET-MAD choosing the steps, 7 runs (151 to 166 atoms): 72 to 251 s each on 16 vCPUs (AMD EPYC, Intel Xeon).", "r²SCAN+rVV10 single point in our DFT code, with a search for lower electronic states, 7 runs (151 to 166 atoms): 98 to 221 s each on 16 vCPUs (AMD EPYC, Intel Xeon).", "search for low forms with the learned potential PET-MAD and D3(BJ), 5 runs (151 to 166 atoms): 1,717 to 5,797 s each on 16 vCPUs (AMD EPYC, Intel Xeon).", "search for low forms with the learned potential PET-MAD and D3(BJ) (156 atoms): 2,001 s on 32 vCPUs (Intel Xeon).", "rev-vdW-DF2 single point in our DFT code, with a search for lower electronic states, 4 runs (151 to 166 atoms): 67 to 363 s each on 16 vCPUs (AMD EPYC, AMD EPYC 9755, Intel Xeon).", "RPBE single point in our DFT code, with a search for lower electronic states, 4 runs (151 to 166 atoms): 55 to 483 s each on 16 vCPUs (AMD EPYC, Intel Xeon).", "HSE06-D3(BJ) single point in our DFT code, with a search for lower electronic states (156 atoms): 15 s on one H200.", "ωB97M-V single point in our DFT code, with a search for lower electronic states (156 atoms): 35 s on one H200.", "HSE06-D3(BJ) single point in our DFT code, with a search for lower electronic states (166 atoms): 21 s on one H100.", "search for a molecule's low forms with the learned potential OrbMol-v2, 4 runs (2 to 15 atoms): 13 to 34 s each on 8 vCPUs (AMD EPYC, Intel Xeon).", "r²SCAN+rVV10 relaxation of a molecule in our DFT code, with the learned potential OrbMol-v2 choosing the steps, 4 runs (2 to 15 atoms): 12 to 34 s each on 16 vCPUs (AMD EPYC).", "r²SCAN+rVV10 single point of a molecule in our DFT code, with a search for lower electronic states, 4 runs (2 to 15 atoms): 32 to 91 s each on 8 vCPUs (AMD EPYC, AMD EPYC 9755).", "rev-vdW-DF2 single point of a molecule in our DFT code, with a search for lower electronic states, 4 runs (2 to 15 atoms): 18 to 122 s each on 8 vCPUs (AMD EPYC, AMD EPYC 9845).", "RPBE single point of a molecule in our DFT code, with a search for lower electronic states, 4 runs (2 to 15 atoms): 9 to 28 s each on 8 vCPUs (AMD EPYC, AMD EPYC 9755).", "HSE06-D3(BJ) single point of a molecule in our DFT code, with a search for lower electronic states, 2 runs (2 to 12 atoms): 19 to 32 s each on 8 vCPUs (AMD EPYC).", "a run of our DFT code that needed more memory (12 atoms): 41 s on 8 vCPUs (AMD EPYC).", "ωB97M-V single point of a molecule in our DFT code, with a search for lower electronic states, 2 runs (5 to 12 atoms): 13 to 16 s each on one H200.", "ωB97M-V single point of a molecule in our DFT code, with a search for lower electronic states (2 atoms): 66 s on 8 vCPUs (AMD EPYC).", "HSE06-D3(BJ) single point in our DFT code, with a search for lower electronic states, 2 runs (151 atoms): 732 to 964 s each on 16 vCPUs (AMD EPYC, Intel Xeon).", "ωB97M-V single point in our DFT code, with a search for lower electronic states, 2 runs (151 atoms): 1,204 to 1,850 s each on 16 vCPUs (AMD EPYC, Intel Xeon).", "HSE06-D3(BJ) single point of a molecule in our DFT code, with a search for lower electronic states (15 atoms): 11 s on one H100.", "ωB97M-V single point of a molecule in our DFT code, with a search for lower electronic states (15 atoms): 18 s on one H100.", "HSE06-D3(BJ) single point of a molecule in our DFT code, with a search for lower electronic states (5 atoms): 10 s on one H200."]}